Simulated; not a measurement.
{"formula": "Ca2SnO4", "space_group": "Pbam", "property": "phonon spectrum", "method": {"name": "harmonic phonons by finite displacements in r²SCAN", "program": "The DFT code for the forces and phonopy 4.13 for the interpolation, with our own scripts for the force constants and sums", "known_error": "In our tests of r²SCAN on insulators without moments, the highest optical frequency at Γ, without any longitudinal shift, was typically 1.3% from the measured one (91 crystals) and the entropy at 298 K 1.2% (62), with nine in ten within about 6 and 4%, but one soft polar mode was 30% too low."}, "notes": ["The force constants are from frozen waves at 9 distinct wavevectors, on a superlattice that is at least 13 Å across.", "The LO–TO splitting is from Born charges and ε∞ found by perturbation theory with r²SCAN.", "The optical frequencies at Γ are without the shift of the longitudinal modes.", "The sums over the modes are given whether or not the crystal survives to each temperature, and leave out anharmonicity and thermal expansion.", "An instability between the calculated wavevectors could be missed, as could a weak one to a uniform strain.", "The Debye temperature is that of a Debye spectrum with the same mean frequency, and can lie far from the usual one, which rests on the sound waves.", "The dispersion's lines are in the reciprocal axes of the conventional cell, and run from Γ up to the wave that doubles the primitive cell. A point with * is interpolated, which is least sure for the lowest branches, and can make a real mode imaginary. At ζ = 0 the longitudinal modes have their shift for that direction.", "Wavevectors q are in the reciprocal axes of the conventional cell.", "The values leave out spin–orbit coupling.", "The remaining notes are on the crystal's structure and ground state.", "The gap in r²SCAN is typically 20 to 30% too narrow, by our tests."], "values": {"has_imaginary_modes": false, "highest_frequency_cm-1": 654, "optical_frequencies_at_gamma_cm-1": [107, 114, 139, 143, 147, 162, 168, 188, 191, 212, 220, 229, 250, 276, 279, 307, 329, 336, 336, 337, 345, 363, 373, 376, 383, 388, 391, 406, 418, 423, 471, 473, 473, 478, 542, 570, 599, 614, 623], "highest_longitudinal_frequency_at_gamma_cm-1": 654, "frequencies_at_zone_boundary_cm-1": {"q = (0, 1/2, 0)": [67, 67, 68, 68, 101, 101, 154, 154, 180, 180, 190, 190, 197, 197, 262, 262, 277, 277, 329, 329, 338, 338, 345, 345, 377, 377, 378, 378, 387, 387, 414, 414, 463, 463, 488, 488, 514, 514, 603, 603, 644, 644], "q = (1/2, 0, 0)": [83, 83, 98, 98, 124, 124, 165, 165, 170, 170, 172, 172, 184, 184, 260, 260, 270, 270, 315, 315, 331, 331, 346, 346, 366, 366, 379, 379, 413, 413, 423, 423, 432, 432, 488, 488, 578, 578, 599, 599, 616, 616], "q = (1/2, 1/2, 0)": [84, 84, 106, 106, 130, 130, 141, 141, 164, 164, 170, 170, 207, 207, 262, 262, 276, 276, 293, 293, 332, 332, 346, 346, 374, 374, 379, 379, 413, 413, 426, 426, 430, 430, 502, 502, 548, 548, 614, 614, 615, 615], "q = (0, 0, 1/2)": [114, 135, 136, 163, 168, 173, 180, 200, 208, 209, 256, 256, 264, 269, 272, 273, 292, 300, 303, 306, 307, 310, 350, 352, 357, 377, 390, 399, 413, 415, 436, 444, 455, 479, 503, 512, 524, 530, 559, 560, 562, 582], "q = (1/2, 1/2, 1/2)": [131, 131, 145, 145, 184, 184, 189, 189, 210, 210, 242, 242, 282, 282, 291, 291, 295, 295, 297, 297, 312, 312, 360, 360, 374, 374, 421, 421, 423, 423, 425, 425, 459, 459, 478, 478, 530, 530, 561, 561, 569, 569], "q = (1/2, 0, 1/2)": [134, 134, 144, 144, 181, 181, 191, 191, 212, 212, 236, 236, 285, 285, 285, 285, 288, 288, 312, 312, 315, 315, 354, 354, 377, 377, 408, 408, 410, 410, 445, 445, 472, 472, 473, 473, 531, 531, 552, 552, 574, 574], "q = (0, 1/2, 1/2)": [136, 136, 141, 141, 177, 177, 182, 182, 206, 206, 256, 256, 271, 271, 276, 276, 291, 291, 304, 304, 321, 321, 328, 328, 385, 385, 395, 395, 422, 422, 424, 424, 469, 469, 508, 508, 528, 528, 553, 553, 578, 578]}, "dispersion_cm-1": {"(ζ, 0, 0)": {"ζ = 0": [0, 0, 0, 107, 114, 139, 143, 148, 162, 171, 188, 191, 212, 220, 229, 264, 276, 279, 307, 329, 336, 336, 337, 345, 369, 373, 383, 388, 391, 406, 418, 423, 443, 471, 473, 478, 542, 570, 599, 610, 623, 627], "ζ = 1/4*": [50, 58, 99, 101, 118, 127, 135, 146, 164, 181, 183, 189, 200, 212, 216, 265, 277, 292, 298, 323, 334, 338, 343, 347, 370, 371, 373, 385, 398, 410, 416, 425, 440, 453, 480, 487, 554, 579, 597, 604, 621, 623], "ζ = 1/2": [83, 83, 98, 98, 124, 124, 165, 165, 170, 170, 172, 172, 184, 184, 260, 260, 270, 270, 315, 315, 331, 331, 346, 346, 366, 366, 379, 379, 413, 413, 423, 423, 432, 432, 488, 488, 578, 578, 599, 599, 616, 616]}, "(0, ζ, 0)": {"ζ = 0": [0, 0, 0, 107, 122, 139, 143, 147, 162, 168, 188, 191, 212, 229, 250, 257, 276, 279, 329, 336, 336, 337, 338, 345, 363, 373, 376, 388, 391, 395, 406, 418, 471, 472, 473, 478, 495, 542, 599, 614, 623, 654], "ζ = 1/4*": [34, 35, 53, 94, 99, 137, 145, 160, 165, 167, 189, 191, 202, 220, 254, 261, 277, 278, 329, 332, 337, 338, 341, 346, 367, 374, 379, 384, 387, 393, 409, 417, 463, 468, 483, 487, 496, 534, 600, 608, 632, 651], "ζ = 1/2": [67, 67, 68, 68, 101, 101, 154, 154, 180, 180, 190, 190, 197, 197, 262, 262, 277, 277, 329, 329, 338, 338, 345, 345, 377, 377, 378, 378, 387, 387, 414, 414, 463, 463, 488, 488, 514, 514, 603, 603, 644, 644]}, "(0, 0, ζ)": {"ζ = 0": [0, 0, 0, 107, 114, 139, 143, 147, 163, 168, 188, 191, 212, 220, 229, 250, 276, 279, 307, 329, 336, 336, 337, 363, 373, 376, 383, 388, 391, 406, 418, 423, 471, 473, 473, 478, 542, 570, 599, 599, 614, 623], "ζ = 1/4*": [87, 95, 129, 131, 145, 159, 170, 177, 202, 203, 230, 231, 241, 251, 257, 264, 281, 284, 286, 303, 311, 321, 340, 359, 372, 376, 403, 404, 405, 416, 420, 428, 451, 454, 495, 500, 535, 565, 568, 587, 590, 603], "ζ = 1/2": [114, 135, 136, 163, 168, 173, 180, 200, 208, 209, 256, 256, 264, 269, 272, 273, 292, 300, 303, 306, 307, 310, 350, 352, 357, 377, 390, 399, 413, 415, 436, 444, 455, 479, 503, 512, 524, 530, 559, 560, 562, 582]}}, "density_of_states": {"bin_width_cm-1": 40, "percent_of_modes": [0, 1, 4, 8, 10, 7, 10, 9, 8, 7, 12, 5, 4, 5, 6, 3, 0]}, "mean_frequency_cm-1": 333, "mean_frequency_by_element_cm-1": {"Ca": 240, "Sn": 204, "O": 412}, "debye_temperature_of_the_mean_frequency_K": 640, "widest_gap_cm-1": 0, "zero_point_energy_meV_per_atom": 62.0, "vibrational_free_energy_meV_per_atom": {"50 K": 62, "100 K": 61, "200 K": 53, "298 K": 37, "600 K": -48, "1000 K": -217}, "vibrational_entropy_J_per_K_mol_atoms": {"50 K": 0.7, "100 K": 3.7, "200 K": 11.6, "298 K": 18.8, "600 K": 34.1, "1000 K": 46.4}, "isochoric_heat_capacity_J_per_K_mol_atoms": {"50 K": 2.0, "100 K": 7.3, "200 K": 15.8, "298 K": 19.8, "600 K": 23.5, "1000 K": 24.4}, "isochoric_specific_heat_at_298_K_J_per_g_K": 0.528, "mean_on_site_force_constant_N_per_m": {"Ca": 154, "Sn": 397, "O": 174}, "rms_displacement_along_one_axis_at_298_K_Å": {"Ca": 0.073, "Sn": 0.058, "O": 0.075}, "rms_displacement_along_one_axis_at_0_K_Å": {"Ca": 0.045, "Sn": 0.03, "O": 0.054}, "rms_displacement_by_axis_at_298_K_Å": {"Ca": {"a": 0.068, "b": 0.083, "c": 0.068}, "Sn": {"a": 0.061, "b": 0.058, "c": 0.055}, "O": {"a": 0.074, "b": 0.078, "c": 0.073}}}, "measured": ["Measured: standard entropy 128.3 J/(mol K) (298 K)."], "structure": {"cell": {"a": 5.743, "b": 9.717, "c": 3.266}, "sites": [["Ca", "4g", 0.0702, 0.3184, 0], ["Sn", "2b", 0, 0, 0.5], ["O", "4g", 0.2274, 0.0483, 0], ["O", "4h", 0.1357, 0.8073, 0.5]], "relaxed_in": "r²SCAN", "starting_structure": "a measured one from the Crystallography Open Database"}, "ground_state": {"method": "r²SCAN", "program": "dft", "energy_above_hull_meV_per_atom": 0, "magnetic_order": "none"}, "notes_on_the_results": {"notes": ["The zone's boundary is listed only where a wave doubles the cell. The softest mode there has 47% of its kinetic energy on Sn, 29% on Ca and 23% on O, and moves the atoms mostly along a.", "The spectrum has no gap wider than 6 cm⁻¹."]}, "run_times": {"this_property": ["r²SCAN single point, 63 runs: from 14 s (14 atoms, 48 k-points) to 37 s (28 atoms, 24 k-points) on 4 vCPUs (AMD EPYC), summing to 31 min.", "r²SCAN single point, 22 runs (56 atoms, 12 k-points): 17 to 27 s each on 16 vCPUs (AMD EPYC), summing to 7.4 min.", "r²SCAN DFPT permittivity and Born charges with their ground state (14 atoms, 60 k-points, further k-points of its own for the field's response): 21 s on 16 vCPUs (Intel Xeon).", "phonopy, phonon spectrum and thermal properties from given force constants (14 atoms): 6 s on 4 vCPUs (Intel Xeon).", "phonopy, phonon density of states from given force constants (14 atoms): 3 s on 4 vCPUs (Intel Xeon).", "phonopy, phonon dispersion from given force constants (14 atoms): 1 s on 4 vCPUs (Intel Xeon).", "Together these used 4.1 vCPU-hours."]}}